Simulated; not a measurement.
{"material": "amorphous Fe₆₉Si₁₅B₁₁W₅", "nominal_atomic_percent": {"B": 11.0, "Fe": 69.0, "Si": 15.0, "W": 5.0}, "how_its_cells_were_made": "The learned potential PET-OMat-S 1.0 cooled 4 melts of about 100 atoms (starting temperature 2500 to 2700 K) at 69 to 74 K/ps, with its pressure corrected to DFT's, to 45% of their starting temperature, and then to 300 K in a few ps. VASP, in r²SCAN at one k-point, with collinear spin from a ferromagnetic start, then relaxed each glass's atoms and volume at 0 K. So fast a quench leaves more disorder than a real glass has, and the composition may really crystallise or unmix.", "cell": "Number 4 of 4. One cell's values scatter about the glass's.", "atoms_in_the_cell": {"B": 12, "Fe": 70, "Si": 15, "W": 5}, "structure": {"method": "A learned potential's quench, relaxed in r²SCAN by VASP.", "cubic_cell_side_angstrom": 10.484, "positions_angstrom": {"B": [[2.89, 4.85, 8.91], [5.51, 0.65, 1.65], [9.09, 4.51, 1.62], [3.86, 9.32, 4.05], [10.44, 2.18, 6.01], [9.82, 0.11, 9.0], [8.51, 3.43, 2.94], [5.82, 8.08, 6.27], [10.25, 8.36, 6.14], [7.47, 3.14, 6.5], [7.58, 4.57, 7.93], [1.21, 0.98, 6.16]], "Fe": [[6.83, 8.84, 8.01], [6.26, 2.1, 0.25], [0.86, 4.86, 8.32], [8.71, 2.5, 0.95], [8.82, 4.4, 9.79], [0.96, 1.62, 4.27], [0.96, 1.73, 1.5], [0.19, 3.7, 2.87], [6.62, 3.62, 4.37], [6.85, 4.15, 1.78], [6.36, 7.34, 9.83], [8.39, 8.71, 10.1], [0.4, 4.13, 0.44], [2.08, 8.13, 3.22], [2.23, 3.05, 9.64], [0.44, 8.93, 9.69], [7.85, 0.52, 9.45], [9.94, 5.89, 6.04], [9.82, 0.23, 0.66], [4.34, 9.44, 2.06], [9.42, 3.71, 7.33], [1.55, 7.0, 5.96], [2.8, 0.48, 3.04], [9.35, 1.44, 3.08], [3.81, 7.78, 5.41], [5.62, 0.55, 8.25], [4.71, 2.65, 8.87], [7.58, 10.46, 1.36], [1.82, 9.89, 1.14], [7.06, 10.07, 6.05], [1.97, 9.77, 5.17], [3.49, 5.82, 7.01], [5.52, 0.4, 3.85], [5.41, 6.01, 5.24], [9.95, 2.23, 9.46], [8.1, 9.91, 3.66], [2.57, 3.24, 3.69], [4.62, 8.12, 8.19], [3.05, 5.71, 4.41], [6.24, 6.39, 7.54], [8.85, 1.21, 7.27], [9.08, 9.17, 7.69], [3.99, 7.77, 0.36], [5.6, 4.15, 7.15], [2.98, 9.46, 9.5], [0.8, 10.06, 7.56], [1.02, 2.26, 7.74], [4.67, 2.4, 2.56], [4.52, 3.88, 0.47], [5.37, 6.0, 1.11], [4.22, 3.68, 5.28], [8.47, 6.5, 8.45], [3.02, 0.81, 7.62], [5.95, 8.53, 4.18], [0.04, 6.21, 1.97], [10.0, 8.48, 1.57], [9.1, 3.32, 4.98], [8.89, 5.43, 3.7], [7.25, 2.6, 8.56], [10.33, 8.03, 4.17], [4.6, 9.93, 6.09], [2.56, 5.51, 0.36], [5.68, 1.83, 6.24], [9.83, 10.36, 5.36], [10.43, 6.51, 10.1], [6.43, 8.23, 1.69], [4.36, 7.13, 2.98], [2.29, 7.03, 8.95], [6.64, 6.11, 3.28], [6.48, 4.73, 9.68]], "Si": [[2.65, 8.71, 7.23], [7.67, 5.22, 5.86], [3.07, 3.44, 7.35], [0.81, 5.84, 4.04], [1.68, 7.6, 0.84], [7.75, 1.44, 4.97], [7.01, 1.87, 2.59], [2.5, 3.43, 1.48], [4.54, 5.96, 9.29], [4.68, 4.7, 3.04], [0.45, 10.12, 3.06], [1.37, 0.77, 9.69], [0.18, 7.32, 7.89], [8.32, 7.66, 3.07], [3.43, 1.44, 5.13]], "W": [[8.1, 6.36, 0.88], [3.69, 1.19, 0.41], [1.27, 4.03, 5.72], [5.61, 9.77, 10.27], [8.02, 7.72, 5.66]]}}, "density": {"method": "The volume that VASP's r²SCAN gave after the learned potential's quench.", "known_error": "Against 31 measured amorphous metals it was 3% high on average, and its root-mean-square error in a change was 9%.", "g_per_cm3": 7.75}}